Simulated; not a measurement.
{"formula": "LiSrPu2N4", "space_group": "Cmcm", "property": "Bader charges", "method": {"name": "r²SCAN, with Bader's analysis of the density", "program": "our DFT code", "known_error": "In our tests on over 100 crystals, our DFT code's and VASP's mean charges of an element differed by 0.01 e in the median, and by about 0.3 e at most, in perchlorates, where our DFT code's match a calculation with all the electrons."}, "notes": ["Sites are numbered by element in the order of the structure's list, and are given only where an element's atoms differ by 0.05 e or more.", "A Bader charge is not an oxidation state: in a salt it's usually smaller, and in an alloy it also counts how the atoms share the space.", "Our own script averages the atoms' charges, and gives any maximum of the density on a bond between two like atoms of a non-metal or metalloid to those atoms.", "Electrons between the atoms, as in an electride, count as an atom's unless the density has a maximum there.", "The values leave out spin–orbit coupling.", "The remaining notes are on the crystal's structure and ground state.", "A partly filled 5f shell has several states in r²SCAN, and a calculation can end in one that is up to 0.1 eV per atom above the lowest, with another gap and another ranking of the magnetic orders. In our tests, r²SCAN's volumes for metals with moments on plutonium ran from 6% too small to 10% too large.", "The ground state's moments on plutonium are the spins alone, without the orbital moments that spin–orbit coupling brings. The real moments on plutonium, and their order, may be quite different, and in many such metals they vanish.", "DFT can miss strong correlation in the 5f bands of plutonium, so the real states at the Fermi level may be quite different.", "r²SCAN can give a metal moments that are too large, or that the real one lacks, and can choose the wrong order."], "caution": "The crystal's structure or ground state is in some doubt; see the notes after the results.", "structure": {"cell": {"a": 3.543, "b": 11.473, "c": 11.262}, "sites": [["Li", "4c", 0, 0.1714, 0.25], ["Sr", "4c", 0, 0.9014, 0.25], ["Pu", "8f", 0, 0.3673, 0.5582], ["N", "4a", 0, 0, 0], ["N", "4c", 0, 0.5771, 0.25], ["N", "8f", 0, 0.2571, 0.1016]], "relaxed_in": "r²SCAN", "starting_structure": "a calculated one from the Alexandria database"}, "values": {"mean_charges_e": {"Li": 0.84, "Sr": 1.5, "Pu": 2.04, "N": -1.61}, "charges_of_unlike_sites_e": {"N1": -1.62, "N2": -1.65, "N3": -1.58}, "mean_basin_volumes_Å3": {"Li": 2.7, "Sr": 17.8, "Pu": 16.5, "N": 15.2}}, "ground_state": {"method": "r²SCAN", "program": "our DFT code", "energy_above_hull_meV_per_atom": 0, "magnetic_order": "antiferromagnetic", "kind_of_order_is_decided_in_this_method": false}, "notes_on_the_results": {"notes": ["The remaining notes are on the crystal's structure and ground state.", "The magnetic order is undecided, since the lowest states are too close to rank with confidence.", "Spin–orbit coupling takes the ground state's density of states at the Fermi level from 0.20 to 0.34 per eV per atom."]}, "run_times": {"this_property": ["Our DFT code, r²SCAN single point with Bader charges (32 atoms, 240 k-points, spin-polarised): 7.1 min on 32 vCPUs (AMD EPYC)."]}}